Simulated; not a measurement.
{"formula": "ScNbIr2Sb2", "space_group": "Pmn2_1", "property": "electronic permittivity and Born charges", "method": {"name": "HSE06 perturbation theory, with the ions held, on the structure from r²SCAN", "program": "dft", "known_error": "In our tests of HSE06 on 19 crystals without moments, the electronic permittivity was typically 2% from the measured one, and at worst 35% too low."}, "notes": ["The indices and the reflectance, at normal incidence, hold well below the gap and above the vibrations, and the polarisability is by Clausius and Mossotti's relation. A single permittivity is a mean over directions, and the single index and the reflectance follow from the mean electronic permittivity. The principal indices are listed lowest first, and the birefringence is their spread.", "Tensors have x along a and y in the plane of a and b, and a Born tensor is that of the atom at its site's listed position, with a row for each direction of the field. An element's sites are numbered in the structure's order.", "The structure's stability wasn't tested in HSE06.", "The values leave out spin–orbit coupling."], "caution": "Some of these results are doubtful; see the notes after them.", "values": {"electronic_permittivity": 14.6, "refractive_index": 3.82, "principal_refractive_indices": [3.82, 3.821, 3.828], "birefringence": 0.007, "reflectance_below_the_gap": 0.343, "electronic_polarisability_Å3_per_formula_unit": 23.9, "electronic_permittivity_tensor": [[14.7, 0, 0], [0, 14.6, 0], [0, 0, 14.6]], "born_charges_e": [{"site": "Sc", "mean": 2.69, "tensor": [[2.52, 0, 0], [0, 3.0, -0.2], [0, 0.04, 2.55]]}, {"site": "Nb", "mean": 3.5, "tensor": [[3.79, 0, 0], [0, 3.11, 0.12], [0, -0.05, 3.6]]}, {"site": "Ir1", "mean": -5.54, "tensor": [[-5.78, 0, 0], [0, -5.07, 0.79], [0, 0.38, -5.78]]}, {"site": "Ir2", "mean": -5.08, "tensor": [[-4.81, 0, 0], [0, -5.57, -0.7], [0, -0.45, -4.85]]}, {"site": "Sb1", "mean": 2.12, "tensor": [[2.3, 0, 0], [0, 2.23, 0.04], [0, -0.05, 1.82]]}, {"site": "Sb2", "mean": 2.31, "tensor": [[1.98, 0, 0], [0, 2.3, -0.1], [0, -0.07, 2.66]]}]}, "structure": {"cell": {"a": 4.424, "b": 8.835, "c": 6.245}, "sites": [["Sc", "2a", 0, 0.1246, 0], ["Nb", "2a", 0, 0.6238, 0.0133], ["Ir", "2a", 0, 0.3851, 0.2717], ["Ir", "2a", 0, 0.8622, 0.2421], ["Sb", "2a", 0, 0.1197, 0.4971], ["Sb", "2a", 0, 0.6308, 0.5179]], "relaxed_in": "r²SCAN", "starting_structure": "a calculated one from the Open Quantum Materials Database"}, "ground_state": {"method": "r²SCAN", "program": "dft", "energy_above_hull_meV_per_atom": 0, "magnetic_order": "none"}, "notes_on_the_results": {"notes": ["Where the gap without exact exchange is narrow or closed, as it is here, HSE06's electronic permittivity can be far off.", "The remaining notes are on the crystal's structure and ground state.", "Without spin–orbit coupling, a narrow gap in r²SCAN of a compound of Sb, Te, Hg or Tl can be too wide as well as too narrow."]}, "run_times": {"this_property": ["HSE06 single point (12 atoms, 36 k-points): 41 s on 16 vCPUs (Intel Xeon).", "HSE06 DFPT permittivity and Born charges with their ground state (12 atoms, 36 k-points, further k-points of its own for the field's response): 2.1 min on 32 vCPUs (Intel Xeon).", "Together these used 79 vCPU-minutes."]}}